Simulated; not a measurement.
{"formula": "Ba2InGa4Al3", "space_group": "P-4m2", "property": "surface energy and work function", "of": {"face": "(0 0 1)", "terminations": ["half a plane of Ba, with Al at 1.32 Å beneath it as cut", "half a plane of Ba, with Ga at 1.30 Å beneath it as cut"]}, "method": {"name": "r²SCAN on a slab", "program": "dft", "known_error": "In our r²SCAN tests, work functions were 0.2 eV too low on average and up to 0.7 (37 faces of 16 crystals), and five elements' mean surface energies within 21% of measurement; compounds' are untested."}, "notes": ["The surface stress is rough: in our test on one face of a metal, it went from 0.8 to 1.9 N/m with the mesh and the thickness.", "The cut leaves half of one plane on each side, and a face that ends in a whole plane can have very different values.", "The cut breaks 18.8 Ba–Ga (3.51 to 3.53 Å), 14.1 Ba–Al (3.52 to 3.67 Å), 4.7 Ba–In (3.67 Å) and 4.7 Ga–Al (2.62 Å) bonds per nm², for the two new faces together.", "The slab's two sides differ, so its energy and stress are their means, and any pair of numbers is in the order of the terminations.", "The slab is bare and stoichiometric. A learned potential (PET-OMat) chose its cut and starting positions, from which r²SCAN relaxed it, with its middle held. A reconstruction may have been missed, and no other thickness was tried."], "values": {"mean_surface_energy_J_per_m2": 1.0, "work_function_eV": [2.39, 2.45], "mean_tensile_surface_stress_averaged_over_directions_N_per_m": 0.8, "outer_atoms_move_out_from_slab_middle_A": [{"Ba": -0.17}, {"Ba": -0.18}]}, "structure": {"cell": {"a": 4.616, "c": 11.05}, "sites": [["Ba", "2g", 0, 0.5, 0.258], ["In", "1a", 0, 0, 0], ["Ga", "1c", 0.5, 0.5, 0.5], ["Ga", "1d", 0, 0, 0.5], ["Ga", "2g", 0, 0.5, 0.8599], ["Al", "1b", 0.5, 0.5, 0], ["Al", "2g", 0, 0.5, 0.6226]], "relaxed_in": "r²SCAN", "starting_structure": "a calculated one from the Alexandria database", "slab": {"atoms": 20, "thickness_A": 11.1, "surface_cell": {"a": 4.62, "b": 9.23, "gamma": 90.0}}}, "ground_state": {"method": "r²SCAN", "program": "dft", "energy_above_hull_meV_per_atom": 23, "magnetic_order": "none"}, "notes_on_the_results": {"notes": ["Another cut of this face gives 1.01 J/m², as the mean of its two sides."]}, "run_times": {"this_property": ["The learned potential PET-OMat, first guess at the structure, which DFT may not use (10 atoms): 10 s on 4 vCPUs (AMD EPYC).", "The learned potential PET-OMat, screening and relaxations of candidate slabs, 3 runs (at most 112 atoms): from 33 s (1 face) to 6.0 min (13 faces) on 16 vCPUs (AMD EPYC), summing to 7.5 min.", "r²SCAN relaxation in a fixed cell, 4 runs (cell with vacuum): from 15 s (10 atoms, 64 k-points, 4 steps) to 67 s (40 atoms, 18 k-points, 5 steps) on 16 vCPUs, summing to 3.4 min.", "r²SCAN single point, 7 runs: from 13 s (10 atoms, 864 k-points) to 67 s (40 atoms, 45 k-points, cell with vacuum) on 16 vCPUs, summing to 4.3 min.", "r²SCAN single point (10 atoms, 144 k-points, cell with vacuum): 67 s on 4 vCPUs (Intel Xeon).", "Together these used 4.1 vCPU-hours.", "These runs were for 4 cuts of its faces together."]}}